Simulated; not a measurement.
{"material": "amorphous Nb₀.₈Hf₀.₂O₂.₄ on 4H-SiC", "family": "amorphous insulators on GaN and silicon carbide", "design": {"channel": "4H-SiC", "host": "Nb", "guest": "Hf", "share": 0.2, "nitrogen": 0}, "what": "one cell of amorphous Nb₀.₈Hf₀.₂O₂.₄", "formula": "Hf6Nb24O72", "method": "Quenched from the melt with the learned potential PET-MAD, which also gave the vibrations, and relaxed with its cell in r²SCAN (our DFT code). The gap with vibrations is from one snapshot, so its difference from the gap at rest is noisy. A gap is at Γ. It passes over one filled level for every 20 anions, and up to as many empty ones that are spread over fewer than ten atoms. Our DFT code is version 0.2.0, and VASP is version 6.6.1, in our patched build r10. PET-MAD gives forces in two ways, as the gradient of its energy and by a quicker direct prediction, which needn't agree with it. This cell was quenched with the gradient, and the glasses in the method's own check against measurements with the direct forces. The optical permittivity is from r²SCAN in VASP.", "check_against_measurements": {"summary": "Barriers for holes were compared with 18 photoemission values from three groups, mostly of simple oxides on GaN. A change of insulator within one group's values was 0.63 eV off, against 1.03 eV for predicting no change, but among the metal oxides alone it was hardly better than predicting no change. Barriers for electrons failed the same check (1.6 eV off, no better than no change), and oxynitrides, the interface's own dipole and the other properties are unchecked.", "properties": {"barrier for holes": {"bar": "missed, with an error in a change of 0.63 eV, where 0.5 was allowed and predicting no change gives 1.03", "least_change_taken_as_resolved": "0.65 eV"}}, "failed": {"barrier for electrons": "an error in a change of 1.63 eV, against a bar of 0.50 and 1.60 for predicting no change"}}, "known_limit": "Against 12 measured cases on GaN and SiC, ten of this method's conduction edges were within about 0.8 eV, as often high as low. MgO's was about 3 eV too low, and that of an oxide of Al and Ti 1.5 eV too high. So a change in the barrier for electrons between insulators was no better than predicting none.", "caveats": ["By our own rule, a cell is partly crystallised if its cations' strongest Bragg peak is over half a perfect crystal's. Glassy ones have 0.15 to 0.4 of it, and some lie between.", "The hybrid's gaps of these glasses can miss those of real films by about 2 eV either way. Silica's is 9.9 eV against a measured 8.9 (Afanas'ev and Stesmans, 2000), and MgO's barriers on GaN are 2.3 eV for holes and 0.1 for electrons, against a measured 1.2 and 2.8 (Supardan and colleagues, 2019)."], "quench_ps": 13.8, "partly_crystallised": false, "density_g_cm3": 4.579, "optical_permittivity_zz": 4.015, "gap_ev": {"r2scan": 3.498, "hse06": 4.534, "dielectric_dependent_pbe0": 5.29, "dielectric_dependent_pbe0_with_vibrations": 5.292}, "cations": {"Hf": {"anions_around": 6.333, "median_bond_angstrom": 2.108}, "Nb": {"anions_around": 5.5, "median_bond_angstrom": 1.954}}, "largest_force_left_ev_angstrom": 0.032, "structure_from_learned_potential": {"lattice_angstrom": [[11.791, 0.0, 0.0], [0.0, 11.791, 0.0], [0.0, 0.0, 11.791]], "sites_fractional": [["O", 0.8411, 0.2892, 0.3118], ["Nb", 0.1338, 0.6634, 0.314], ["Nb", 0.4683, 0.9703, 0.5445], ["O", 0.6975, 0.162, 0.431], ["Nb", 0.7245, 0.6084, 0.8152], ["O", 0.3334, 0.4344, 0.5325], ["O", 0.5398, 0.8512, 0.008], ["Hf", 0.6823, 0.1364, 0.6065], ["O", 0.057, 0.9854, 0.1318], ["O", 0.788, 0.4435, 0.4567], ["Nb", 0.9556, 0.1094, 0.6068], ["O", 0.5372, 0.4378, 0.1324], ["O", 0.5812, 0.6911, 0.8528], ["O", 0.7217, 0.8787, 0.8177], ["O", 0.0756, 0.7952, 0.4354], ["Nb", 0.3414, 0.8905, 0.3253], ["O", 0.9851, 0.4705, 0.915], ["O", 0.168, 0.9415, 0.9178], ["Nb", 0.2432, 0.5562, 0.5826], ["O", 0.4976, 0.1063, 0.1163], ["O", 0.5368, 0.8338, 0.6668], ["Nb", 0.8933, 0.7567, 0.194], ["O", 0.6067, 0.25, 0.2431], ["O", 0.6834, 0.3089, 0.0378], ["O", 0.676, 0.7732, 0.4798], ["O", 0.3509, 0.5095, 0.2837], ["O", 0.6155, 0.9008, 0.2548], ["O", 0.5251, 0.388, 0.4017], ["O", 0.3576, 0.6634, 0.5972], ["O", 0.4403, 0.3089, 0.7033], ["Nb", 0.4848, 0.3884, 0.5795], ["O", 0.8184, 0.0203, 0.6414], ["Nb", 0.2612, 0.9461, 0.7723], ["O", 0.5242, 0.6706, 0.2234], ["O", 0.3623, 0.288, 0.1405], ["O", 0.2727, 0.7418, 0.3168], ["O", 0.3366, 0.9327, 0.625], ["Nb", 0.8713, 0.4837, 0.3135], ["O", 0.6874, 0.0216, 0.0376], ["Nb", 0.7142, 0.4489, 0.0958], ["O", 0.1538, 0.1765, 0.0107], ["O", 0.92, 0.0258, 0.9301], ["O", 0.1701, 0.4202, 0.0448], ["O", 0.4944, 0.1138, 0.6115], ["O", 0.0074, 0.4181, 0.3539], ["Nb", 0.0726, 0.0365, 0.9936], ["Hf", 0.8021, 0.3978, 0.6214], ["O", 0.8384, 0.2331, 0.6219], ["O", 0.3554, 0.825, 0.8324], ["Nb", 0.5215, 0.2677, 0.0913], ["Nb", 0.7866, 0.9408, 0.9514], ["O", 0.9493, 0.6581, 0.0801], ["Nb", 0.4957, 0.5159, 0.2818], ["O", 0.1225, 0.9092, 0.6949], ["O", 0.3993, 0.0216, 0.4107], ["Nb", 0.9933, 0.2496, 0.3451], ["O", 0.7145, 0.5554, 0.9826], ["O", 0.6372, 0.9753, 0.5463], ["Nb", 0.6175, 0.7516, 0.3283], ["O", 0.0928, 0.6803, 0.6484], ["O", 0.9451, 0.467, 0.6589], ["O", 0.7227, 0.4632, 0.7574], ["O", 0.1319, 0.5785, 0.1865], ["O", 0.3978, 0.9117, 0.1833], ["Nb", 0.042, 0.818, 0.5903], ["Nb", 0.5136, 0.8379, 0.8425], ["O", 0.4833, 0.2501, 0.9414], ["O", 0.8744, 0.6512, 0.813], ["Hf", 0.728, 0.8551, 0.6325], ["O", 0.7492, 0.7037, 0.25], ["Nb", 0.208, 0.2891, 0.1122], ["Hf", 0.5327, 0.6825, 0.5711], ["O", 0.9397, 0.63, 0.3142], ["Hf", 0.4827, 0.1637, 0.7922], ["Nb", 0.6728, 0.3023, 0.3733], ["Nb", 0.0613, 0.5543, 0.0238], ["O", 0.6458, 0.1724, 0.7648], ["O", 0.1971, 0.9579, 0.3229], ["O", 0.8268, 0.8345, 0.0568], ["O", 0.5141, 0.9961, 0.8338], ["Nb", 0.0324, 0.9412, 0.3331], ["O", 0.6912, 0.6807, 0.6682], ["O", 0.1545, 0.5762, 0.4486], ["Nb", 0.5493, 0.9582, 0.1221], ["O", 0.6988, 0.4666, 0.2661], ["O", 0.987, 0.0939, 0.3074], ["O", 0.0366, 0.1195, 0.7275], ["O", 0.6383, 0.3139, 0.5657], ["Hf", 0.0276, 0.5596, 0.7696], ["O", 0.8906, 0.8062, 0.6136], ["O", 0.5319, 0.5228, 0.6359], ["O", 0.8723, 0.4556, 0.1496], ["O", 0.4659, 0.8221, 0.4328], ["O", 0.022, 0.2212, 0.4948], ["O", 0.3102, 0.0892, 0.7926], ["O", 0.1225, 0.638, 0.9136], ["O", 0.0563, 0.7923, 0.2306], ["O", 0.1254, 0.265, 0.2425], ["O", 0.0109, 0.9844, 0.5009], ["O", 0.5531, 0.611, 0.417], ["O", 0.885, 0.8903, 0.2906], ["O", 0.1816, 0.4967, 0.7136]]}, "structure_after_r2scan": {"lattice_angstrom": [[11.555, -0.129, -0.189], [-0.129, 12.213, 0.041], [-0.189, 0.041, 11.445]], "sites_fractional": [["O", 0.8483, 0.2892, 0.3025], ["Nb", 0.127, 0.6766, 0.32], ["Nb", 0.4668, 0.9657, 0.5324], ["O", 0.7183, 0.1656, 0.4323], ["Nb", 0.7275, 0.6004, 0.8152], ["O", 0.3345, 0.4403, 0.536], ["O", 0.5662, 0.867, 0.9951], ["Hf", 0.685, 0.1285, 0.6068], ["O", 0.0443, 0.0019, 0.0962], ["O", 0.8005, 0.4257, 0.4635], ["Nb", 0.9624, 0.1042, 0.6235], ["O", 0.5421, 0.4355, 0.1295], ["O", 0.5744, 0.6832, 0.8473], ["O", 0.7031, 0.884, 0.809], ["O", 0.0833, 0.8033, 0.4461], ["Nb", 0.3327, 0.8974, 0.3005], ["O", 0.9727, 0.4644, 0.9188], ["O", 0.1943, 0.9693, 0.9187], ["Nb", 0.2462, 0.5559, 0.5917], ["O", 0.4945, 0.1116, 0.1311], ["O", 0.5348, 0.8297, 0.6585], ["Nb", 0.881, 0.7658, 0.1887], ["O", 0.6116, 0.2564, 0.2444], ["O", 0.6858, 0.3131, 0.0346], ["O", 0.6713, 0.7707, 0.4784], ["O", 0.3491, 0.4968, 0.2757], ["O", 0.6106, 0.9038, 0.2496], ["O", 0.533, 0.3917, 0.4014], ["O", 0.3638, 0.6587, 0.6087], ["O", 0.451, 0.3032, 0.6971], ["Nb", 0.4892, 0.3899, 0.5745], ["O", 0.8237, 0.0169, 0.6411], ["Nb", 0.2884, 0.9595, 0.7798], ["O", 0.515, 0.6655, 0.2146], ["O", 0.362, 0.293, 0.128], ["O", 0.2699, 0.7495, 0.3064], ["O", 0.3361, 0.9315, 0.6144], ["Nb", 0.8878, 0.4816, 0.3213], ["O", 0.6841, 0.0441, 0.0396], ["Nb", 0.7201, 0.447, 0.0967], ["O", 0.1382, 0.1951, 0.9983], ["O", 0.9017, 0.0211, 0.9095], ["O", 0.1544, 0.4243, 0.0623], ["O", 0.4961, 0.109, 0.5963], ["O", 0.02, 0.4101, 0.3653], ["Nb", 0.0693, 0.0534, 0.9585], ["Hf", 0.8129, 0.3823, 0.6341], ["O", 0.8469, 0.223, 0.6466], ["O", 0.3552, 0.8073, 0.8338], ["Nb", 0.5222, 0.2648, 0.0901], ["Nb", 0.7668, 0.9523, 0.9478], ["O", 0.9279, 0.6613, 0.0845], ["Nb", 0.4956, 0.5135, 0.2754], ["O", 0.1389, 0.9009, 0.7092], ["O", 0.3999, 0.0185, 0.3901], ["Nb", 0.9974, 0.244, 0.3487], ["O", 0.7128, 0.556, 0.9854], ["O", 0.6389, 0.9732, 0.5405], ["Nb", 0.6008, 0.7542, 0.3239], ["O", 0.0948, 0.6761, 0.6599], ["O", 0.9563, 0.4603, 0.6607], ["O", 0.7309, 0.4589, 0.7607], ["O", 0.1201, 0.5846, 0.1975], ["O", 0.3901, 0.9142, 0.1532], ["Nb", 0.0524, 0.8145, 0.6072], ["Nb", 0.5119, 0.8215, 0.8366], ["O", 0.4852, 0.2344, 0.9365], ["O", 0.8775, 0.6451, 0.8165], ["Hf", 0.7306, 0.8558, 0.63], ["O", 0.7392, 0.7145, 0.2503], ["Nb", 0.2017, 0.2931, 0.1104], ["Hf", 0.5384, 0.6751, 0.5757], ["O", 0.9356, 0.6287, 0.3272], ["Hf", 0.4766, 0.1561, 0.7812], ["Nb", 0.6853, 0.303, 0.3799], ["Nb", 0.0385, 0.5486, 0.0393], ["O", 0.6457, 0.1401, 0.7718], ["O", 0.1882, 0.9591, 0.3037], ["O", 0.8203, 0.852, 0.059], ["O", 0.4629, 0.9873, 0.8217], ["Nb", 0.0238, 0.9436, 0.3476], ["O", 0.6968, 0.6827, 0.671], ["O", 0.1557, 0.5879, 0.4551], ["Nb", 0.549, 0.9698, 0.1173], ["O", 0.7126, 0.4684, 0.2688], ["O", 0.9892, 0.0921, 0.3115], ["O", 0.0428, 0.1043, 0.7566], ["O", 0.6445, 0.3058, 0.5678], ["Hf", 0.0341, 0.5557, 0.7785], ["O", 0.897, 0.8121, 0.6298], ["O", 0.5434, 0.5175, 0.6369], ["O", 0.8879, 0.4595, 0.1493], ["O", 0.4618, 0.8271, 0.4135], ["O", 0.0213, 0.2135, 0.5052], ["O", 0.3001, 0.1075, 0.7615], ["O", 0.1105, 0.6311, 0.9327], ["O", 0.0442, 0.8001, 0.2326], ["O", 0.1312, 0.2588, 0.2491], ["O", 0.0179, 0.9864, 0.5158], ["O", 0.5459, 0.6122, 0.4151], ["O", 0.8768, 0.8923, 0.3061], ["O", 0.191, 0.4987, 0.7292]]}, "run_times": ["r²SCAN and HSE06 on the channel's crystal in our DFT code (8 atoms): 8 s on 16 vCPUs (Intel Xeon).", "melt and quench of the insulator on the channel with PET-MAD, 10 runs (265 atoms): 871 to 1,780 s each on 16 vCPUs (AMD EPYC, Intel Xeon).", "r²SCAN relaxation of the stack in our DFT code, 10 runs (361 atoms): 284 to 570 s each on 16 vCPUs (Intel Xeon).", "melt, quench and vibrations of the glass with PET-MAD, on its energy's gradient, 6 runs (102 atoms): 3,603 to 4,443 s each on 4 vCPUs (AMD EPYC).", "r²SCAN relaxation of the glass in our DFT code, 6 runs (102 atoms): 138 to 469 s each on 16 vCPUs (AMD EPYC, Intel Xeon).", "levels of the glass in our DFT code, once with HSE06 and twice with dielectric-dependent PBE0, 6 runs (102 atoms): 282 to 791 s each on 16 vCPUs (AMD EPYC, Intel Xeon)."]}